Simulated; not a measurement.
{"formula": "Cs2GeCl5F", "space_group": "I4mm", "property": "relaxed structure and formation energy", "method": {"name": "r²SCAN+rVV10", "program": "dft"}, "notes": ["A learned potential took the relaxation's first steps, and DFT finished it. No distortion of lower symmetry was looked for, except any that an order of spins or orbitals brings, so the crystal may be unstable against one.", "The hull is built from a list of measured and predicted phases of these elements, in the same method. Most of those were relaxed by a learned potential and then loosely by DFT, which in a few left the potential's cell as it was.", "A label such as Cl1 counts that element's sites, in the structure's order.", "The formation energy is relative to bcc Cs, diamond Ge, Cl₂ molecules and F₂ molecules.", "Our list of phases has no other structure of this formula, so none was compared.", "The gap of a halide in r²SCAN+rVV10 is typically 25 to 35% too narrow, by our tests."], "structure": {"cell": {"a": 7.065, "c": 10.162}, "sites": [["Cs", "4b", 0, 0.5, 0], ["Ge", "2a", 0, 0, 0.249], ["Cl", "2a", 0, 0, 0.4774], ["Cl", "8c", 0.2314, 0.2314, 0.2481], ["F", "2a", 0, 0, 0.0723]], "relaxed_in": "r²SCAN+rVV10", "before_relaxation": {"source": "a calculated one from the Alexandria database", "space_group": "I4mm", "cell": {"a": 7.335, "c": 10.58}, "sites": [["Cs", "4b", 0, 0.5, 0], ["Ge", "2a", 0, 0, 0.2493], ["Cl", "2a", 0, 0, 0.47], ["Cl", "8c", 0.2254, 0.2254, 0.2473], ["F", "2a", 0, 0, 0.0763]]}}, "values": {"formation_energy_eV_per_atom": -1.947, "energy_above_hull_meV_per_atom": 17, "cohesive_energy_eV_per_atom": 3.4, "band_gap_eV": 2.91, "gap_is_direct": true, "least_direct_gap_eV": 2.91, "density_g_per_cm3": 3.5, "volume_Å3_per_atom": 28.18, "magnetic_order": "none", "dimensions_of_bonding": 3, "is_polar": true, "nearest_neighbours_Å": {"Ge–F": 1.8, "Ge–Cl": 2.31, "Cs–Cl": 3.54}, "neighbours": {"Cs": "10 Cl (2 at 3.54, 4 at 3.55 and 4 at 3.58 Å) and 2 F at 3.61 Å [CsCl₁₀F₂ cuboctahedron]", "Ge": "1 F at 1.80 Å and 5 Cl (4 at 2.31 and 1 at 2.32 Å) [GeFCl₅ octahedron]", "Cl1": "1 Ge at 2.32 Å and 4 Cs at 3.54 Å", "Cl2": "1 Ge at 2.31 Å and 4 Cs (2 at 3.55 and 2 at 3.58 Å)", "F": "1 Ge at 1.80 Å and 4 Cs at 3.61 Å"}, "lowest_mixture_of_other_formulas": [{"formula": "Cs2GeCl6", "space_group": "Fm-3m", "share_of_atoms": 0.833, "formation_energy_eV_per_atom": -1.744, "structure_is_from": "the Materials Project"}, {"formula": "Cs2GeF6", "space_group": "P-3m1", "share_of_atoms": 0.167, "formation_energy_eV_per_atom": -3.067, "structure_is_by_analogy": true}], "energy_above_that_mixture_meV_per_atom": 17}, "notes_on_the_results": {"notes": ["The Cs₂GeF₆ in the mixture lies 5 meV per atom below a measured form, which is in space group Fm-3m (COD 1010286).", "No moments survive from a start with parallel spins.", "The band gap is direct, at Γ."], "on_the_method": {"known_error": "On compounds with a large volume per atom in our tests, it missed measured formation enthalpies by 0.06 eV per atom and volumes by 1.7% on average. Its competing phases and elements may have used any of our builds. Put on one zero, their energies agreed within 0.13 meV per atom in nine of ten, but about one magnetic run in fifty ended in another state."}}, "run_times": {"relaxation_and_ground_state": ["The learned potential PET-MAD, first guess at the structure, which DFT may not use (9 atoms): 12 s on 4 vCPUs (Intel Xeon).", "r²SCAN+rVV10 single point, 2 runs (9 atoms): 9 s (144 k-points) and 25 s (75 k-points, spin-polarised) on 4 vCPUs.", "r²SCAN+rVV10 relaxation (9 atoms, 75 k-points, 6 steps): 15 s on 4 vCPUs (Intel Xeon).", "r²SCAN+rVV10 single point with band energies, 2 runs (9 atoms, 75 k-points): 8 s (bands at 8 k-points) and 18 s (bands at 42 k-points) on 4 vCPUs (Intel Xeon).", "Together these used 5.8 vCPU-minutes."]}}